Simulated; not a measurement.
{"formula": "USiO4", "space_group": "I4_1/amd", "property": "magnetic ordering temperature, exchange couplings and magnons", "method": {"name": "r²SCAN+U (U = 1 eV on uranium) fit to collinear orders' energies, with a classical Monte Carlo", "program": "The DFT code and UppASD 6.0.2", "known_error": "Our tests had too few crystals with such spins to give its error."}, "notes": ["The couplings are from the energies of collinear orders, with the relaxed crystal held. 12 runs were made, in cells of up to 24 atoms. The k-meshes have 32 to 64 points.", "The Curie–Weiss temperature is much rougher than an ordering temperature, and can have the wrong sign where couplings compete.", "With the same couplings, quantum spins S would have mean-field and Curie–Weiss temperatures (S + 1)/S times as large as these classical ones.", "With a U the couplings and magnons may still be too strong. Classical spins order too low, which can hide that in the temperature.", "The remaining notes are on the crystal's structure and ground state.", "The ground state's moments on uranium are the spins alone, without the orbital moments that spin–orbit coupling brings. The real moments on uranium, and their order, may be quite different, or they may vanish.", "In our tests on UO₂, CeO₂ and CeF₃, the gap in r²SCAN+U was about 1 to 3 eV too narrow (against the measured gaps in Chen and Kaltsoyannis, J. Phys. Chem. C 126, 11426, 2022; Lukens et al., Chemical Science, 2023; and Itoh et al., Journal of Luminescence, 2009).", "With spin–orbit coupling a gap in r²SCAN+U is usually too narrow, so it needn't be nearer the real one than the gap without.", "r²SCAN+U can choose the wrong magnetic order, or give one to a crystal that really has none."], "values": {"neel_temperature_K": null}, "structure": {"origin_choice": 2, "cell": {"a": 6.989, "c": 6.286}, "sites": [["U", "4a", 0, 0.75, 0.125], ["Si", "4b", 0, 0.25, 0.375], ["O", "16h", 0, 0.0698, 0.209]], "relaxed_in": "r²SCAN+U (U = 1 eV on uranium)", "starting_structure": "a measured one from the Crystallography Open Database"}, "ground_state": {"method": "r²SCAN+U", "program": "dft", "energy_above_hull_meV_per_atom": 0, "magnetic_order": "antiferromagnetic"}, "notes_on_the_results": {"notes": ["Because of the f moments of U, none of the figures below is given as a value.", "They are fitted to E = −Σ J e·e over pairs of unit vectors, so a positive J favours parallel spins. There are 5 couplings, out to 7.0 Å, which take in those of longer bonds. Of the couplings, 2 are too small to tell from none, and taken as none. The fit misses the energies by 0.04 meV per spin, where those energies span 6.0 meV per spin. The spins are U 2.0 μB, by the orders' net moments. Spin–orbit coupling is left out, and the functional describes the f moments of U badly, so what follows may be far from the truth.", "The chief couplings in meV, each with the first atom's number of such neighbours and how their spins lie: U–U −1.50 (4 at 3.83 Å, opposed), +0.02 (8 at 5.86 Å, parallel), −0.10 (4 at 6.99 Å, parallel).", "All of one atom's couplings add up to: U +5.74 meV. In such a sum each counts as positive where it favours this order. In the model, parallel spins lie 6.0 meV per spin above this order, with the structure held.", "In the model this order is stable against every small turn, so no spiral, canting or other order lies lower.", "In a classical Monte Carlo (UppASD) it orders at 14 K, against 22 K in mean field. The Curie–Weiss temperature is −24 K.", "Magnons, by UppASD's linear spin-wave theory without anisotropy: their band is 6.3 meV wide, and long waves travel at 2.0 km/s in the fastest direction and 1.5 in the slowest."]}, "run_times": {"this_property": ["r²SCAN+U single point, 9 runs (spin-polarised): from 47 s (12 atoms, 4×4×4 k-mesh) to 4.8 min (24 atoms, 32 k-points) on 4 vCPUs (AMD EPYC), summing to 21 min.", "r²SCAN+U single point, 3 runs (24 atoms, 32 k-points, spin-polarised): 3.9 to 4.7 min each on 16 vCPUs (AMD EPYC), summing to 13 min.", "UppASD, classical Heisenberg Monte Carlo temperature scan with the model's ground state and spin waves (2 spins and 16 couplings per cell, supercells of some thousands of spins): 15 s on 16 vCPUs (Intel Xeon).", "Together these used 5.0 vCPU-hours."]}}